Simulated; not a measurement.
{"formula": "LaRu2B2", "space_group": "Fddd", "property": "phonon-limited electrical resistivity", "method": {"name": "Harmonic phonons and their coupling to the electrons by linear response in r²SCAN, without spin–orbit coupling, and then the Boltzmann equation, whose result our own script scales to the converged plasma energy", "program": "dft", "known_error": "In our tests it gave 0.35 to 1.6 times the measured resistivities of 37 compounds, and typically 0.85 times."}, "notes": ["The mesh of phonons stands for a supercell 11 Å wide. The electrons' smearing of 0.4 eV, with which the phonons were calculated, can hide a weak charge-density wave. For the sums over the Fermi surface, the phonons and their coupling were interpolated onto a much denser mesh.", "The resistivity that is given without an axis is the inverse of the conductivity's mean over directions, the mean free path is a mean too, and the plasma energy a root mean square.", "The mean free path isn't scaled to the converged plasma energy, and its convergence with the mesh for the Fermi surface wasn't checked. With an eighth of the points on the mesh for the Fermi surface, the resistivity comes out within 1%, and the wire's differs by under 1%. The full mesh's density of states is within 3% of the converged one. The phonons' own mesh wasn't refined.", "In our tests on 20 superconductors, λ in r²SCAN was typically 1.5 times the value inferred from experiment."], "values": {"resistivity_300K_microohm_cm": 57, "resistivity_by_axis_300K_microohm_cm": {"a": 92, "b": 48, "c": 47}, "resistivity_rise_300K_percent_per_K": 0.4, "resistivity_77K_microohm_cm": 7.7, "resistivity_of_8nm_wire_along_best_of_three_axes_300K_microohm_cm": 65, "current_weighted_mean_free_path_300K_nm": 5.0, "drude_lifetime_300K_fs": 11, "electronic_thermal_conductivity_by_wiedemann_franz_300K_W_per_m_K": 13, "plasma_energy_eV": 2.8, "plasma_energy_by_axis_eV": {"a": 2.1, "b": 3.0, "c": 3.1}, "root_mean_square_fermi_speed_1e6_m_per_s": 0.34, "states_of_both_spins_at_fermi_level_per_eV_per_atom": 0.38, "electron_phonon_coupling_lambda": 0.4, "transport_electron_phonon_coupling": 0.42, "phonon_energy_below_which_half_of_the_transport_coupling_lies_meV": 18, "phonon_energy_below_which_half_of_the_resistivity_at_77K_lies_meV": 12}, "structure": {"origin_choice": 2, "cell": {"a": 6.502, "b": 9.17, "c": 10.144}, "sites": [["La", "8a", 0.125, 0.125, 0.125], ["Ru", "16g", 0.125, 0.125, 0.4883], ["B", "16f", 0.125, 0.4471, 0.125]], "relaxed_in": "r²SCAN", "starting_structure": "a calculated one from the Open Quantum Materials Database"}, "ground_state": {"method": "r²SCAN", "program": "dft", "energy_above_hull_meV_per_atom": 0, "magnetic_order": "none"}, "notes_on_the_results": {"notes": ["In μΩ cm, the resistivity is 1207 times the transport coupling, λ_tr, over the square of the plasma energy in eV, times 0.88 for how fully 300 K excites the phonons, and times 0.96 for the rest: the current favours the states that scatter least, and the bands change within kT of the Fermi level. The rise with temperature and the value at 77 K are by Ziman's formula, which at 77 K lay 10 to 80% above the full Boltzmann equation in our tests.", "The wire is a square one along c, the best of three directions at right angles, whose walls scatter every electron diffusely. Wires in other directions may differ: in our two tests on cubic metals, they gave up to 7% more in NiAl, and about twice as much in ReO₃."]}, "run_times": {"this_property": ["r²SCAN single point, 2 runs (10 atoms): 7 s (4×4×4 k-mesh) and 23 s (576 k-points) on 4 vCPUs (AMD EPYC).", "r²SCAN relaxation (10 atoms, 256 k-points, 2 steps): 7 s on 16 vCPUs (AMD EPYC).", "r²SCAN DFPT electron–phonon coupling with its ground state, Boltzmann resistivity and Eliashberg equations (10 atoms, 6×6×6 k-mesh, 2×2×2 q-mesh, 16×16×16 fine k- and q-mesh): 18 min on 60 vCPUs (Intel Xeon).", "Together these used 18 vCPU-hours."]}}